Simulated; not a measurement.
{"property": "adsorption energy", "adsorbate": "SiMe3(OMe)", "adsorbate_name": "methoxytrimethylsilane", "adsorbate_formula": "C4H12OSi", "surface": "TiN(111), with a full layer of O in the places of the next N", "series": ["Adsorption of trimethylsilyl compounds, Me3SiX, on TiN(111), with a full layer of O in the places of the next N, changing the group X", "Adsorption of SiMe3(OMe) on TiN(111), changing how the surface is ended"], "definition": "The energy of the slab with one adsorbate, less those of the relaxed clean slab and the free adsorbate, so that a negative one means binding. It has no zero-point, thermal or spin–orbit term.", "method": "Plane-wave PAW DFT, with a dipole correction and Gaussian smearing of 0.2 eV, extrapolated to none. r²SCAN+rVV10 relaxed the slabs at a cutoff of 570 eV with a shifted 2×2 mesh, and their energies are single points with a shifted 3×3 mesh. rev-vdW-DF2 and vdW-DF2 each relaxed the lowest structure and its references again, with no search of its own (so a looser form may be lower in it) and with the slab scaled to its own lattice, at 510 eV (570 for vdW-DF2). The free adsorbate is in a box, at Γ with 0.01 eV of smearing, relaxed from a conformer that the learned potential OrbMol chose. The DFT code's cutoffs are the middle of a smooth edge, and its single points have its search for lower electronic states. The slab's runs have no spin.", "slab": "The slab was cut from the bulk crystal, with 7 atomic layers, of which 4 are Ti. The lowest 3 are held at the bulk's places. A held layer of O covers its back. Its cell has 48 Ti, 36 N and 24 O, and one adsorbate on one side, which is 1.08 per nm².", "search": "The learned potential PET-MAD with D3 and another learned potential proposed poses from 240 starts and 48 further moves. DFT took a few steps in 10 trials, and went on to relax 4. The search was for the whole molecule, and didn't look for its reactions, whose products may lie much lower. Starts were put in contact, so a barrier may lie between the gas and a structure here.", "known_errors": "This sort of face wasn't checked against measurements. On others r²SCAN+rVV10 mostly bound small adsorbates too strongly, with mean errors of 23% for atoms, radicals and CO on bare metals, 31% for other molecules there and 41% on bare conducting compounds. Against the RPA on its own structures, on Cu, Ru, Mo and TiN, r²SCAN+rVV10 bound molecules more strongly by 0.42 eV on average (44%, in 38 cases), and atoms and radicals by 0.45 eV (12%, in 17). rev-vdW-DF2 did so by 21% and 13%. In 70 random cases, two searches that were at least as thorough as this one differed by over 0.05 eV in five (by up to 1.2 eV, or about 50%), and in a sixth only one of them found a minimum with the molecule whole. So a lower structure is missed in a few per cent or more. In 25 cases, 1.3 to 2 times the area moved the energy by 0.02 eV on average (1%), and 0.19 at most. On ten metallic faces two more held layers moved CO's and O's energies by 0.06 eV on average (2%), and by 0.13 at most.", "notes": ["The full, ordered layer is an idealised ending."], "adsorption_energy_eV": {"r²SCAN+rVV10": -0.86, "rev-vdW-DF2": -0.74, "vdW-DF2": -1.35}, "agreement": "The 3 functionals agree on the sign. They span 0.61 eV, or 71% of r²SCAN+rVV10's value.", "in_r²SCAN+rVV10": {"geometry": {"about": "A bond here is a distance within 0.4 Å of the sum of two covalent radii, or 0.3 Å with H.", "binding": "Its O is bonded to 1 Ti of the surface. Within the slab 3 Ti–N bonds opened.", "bonds_to_the_surface": {"adsorbate O (which had bonds to 1 C and 1 Si) to surface Ti (which had 3 N and 3 O among its neighbours)": {"ang": [2.01], "bond_index_ICOBI": [0.46]}}, "height_of_its_lowest_O_over_the_outermost_O_ang": 2.45, "its_most_changed_bonds_free_and_adsorbed_ang": {"Si–O": [[1.653, 1.744]], "C–O": [[1.413, 1.456]], "Si–C": [[1.868, 1.847], [1.858, 1.847], [1.868, 1.863]]}, "angles_free_and_adsorbed_deg": {"at its bonded O": [[122.8], [122.5]]}, "largest_move_in_the_slab_but_for_H_ang": {"Ti": 1.41}, "shortest_distance_to_its_periodic_images_ang": 5.36}, "parts_of_the_energy_eV": {"straining_the_slab": 1.42, "straining_the_adsorbate": 0.25, "between_its_periodic_images_without_the_slab": 0.0, "joining_the_two_in_those_shapes": -2.53}, "rVV10's_term_within_the_whole_eV": -0.35, "bader_charges_e": {"net_on_the_adsorbate's_atoms": 0.14, "at_its_closest_bonds_before_and_after": {"adsorbate O (which had bonds to 1 C and 1 Si)": [-1.42, -1.37], "surface Ti (which had 3 N and 3 O among its neighbours)": [2.09, 2.2]}}, "dipole_of_the_free_adsorbate_debye": 0.98, "work_function_clean_and_covered_eV": [5.64, 3.01], "d_band_centre_of_the_clean_site_from_the_fermi_level_eV": {"Ti": 0.69}, "other_relaxed_structures": [{"binding": "No atom of it is within bonding distance of the surface, and it has no ordinary hydrogen bond.", "energy_from_the_same_zero_eV": -0.49}], "structure": {"about": "In Å, from the slab's nearest atom, with z along the outward normal.", "cell_ang": [[10.347, 0.0, 0.0], [-5.174, 8.961, 0.0], [0.0, 0.0, 30.0]], "adsorbate": ["Si -0.58 1.33 3.01", "C 0.46 2.83 2.69", "H 0.19 3.62 3.40", "H 0.30 3.23 1.69", "H 1.53 2.62 2.80", "C -2.35 1.51 2.55", "H -2.83 0.54 2.36", "H -2.89 1.99 3.37", "H -2.50 2.12 1.65", "C -0.38 0.72 4.75", "H -0.80 1.47 5.43", "H 0.66 0.56 5.04", "H -0.93 -0.21 4.93", "C 1.02 -0.92 2.50", "O 0.05 0.05 2.01", "H 1.98 -0.43 2.65", "H 1.13 -1.70 1.74", "H 0.64 -1.36 3.42"], "nearest_atoms_of_the_slab": ["Ti 0.00 0.00 0.00", "O -3.44 2.99 -0.48", "O 1.73 2.99 -0.47", "O 1.73 -2.99 -0.46", "O -0.88 1.54 -0.33", "O -0.86 4.48 -0.48", "O 1.77 0.00 -0.34", "O -0.88 -1.54 -0.34", "O -3.45 -0.01 -0.46", "Ti 0.03 2.97 -1.52", "Ti -2.57 1.46 -1.51", "Ti 2.56 -1.50 -1.51", "Ti 0.03 -2.97 -1.51", "O 1.72 5.95 -0.48", "Ti -2.57 4.49 -1.35", "O 4.33 -1.50 -0.48", "N 0.89 1.52 -2.68", "N -1.76 -0.01 -2.68", "N 0.89 -1.54 -2.68"]}}, "as_the_other_functionals_relaxed_it": {"rev-vdW-DF2": {"lattice_longer_by_percent": 0.1, "bond_from_its_O_to_Ti_ang": 2.03}, "vdW-DF2": {"lattice_longer_by_percent": 2.5, "bond_from_its_O_to_Ti_ang": 2.07}}, "orbital_levels_from_the_vacuum_eV": {"about": "An empty level within 1.2 eV of the vacuum is left out.", "r²SCAN+rVV10": {"free_adsorbate": {"highest_filled": -6.44}}}, "runs_below": "They are those on the slab with its adsorbate, and any that ran out of memory. The references' had like inputs, and are left out with their warnings. The first steps were stopped after six on purpose, which the DFT code can call a failure.", "run_times": ["relaxations with a learned potential, and not DFT (126 atoms): 49 s on one shared H100.", "search for poses with the learned potential PET-MAD-S 1.6.0 and D3 (126 atoms): 1,398 s on 16 vCPUs (AMD EPYC).", "r²SCAN+rVV10 first steps from several poses in the DFT code, 3 runs (126 atoms): 436 to 3,964 s each on 8 vCPUs (AMD EPYC, Intel Xeon).", "r²SCAN+rVV10 relaxation, 4 runs (126 atoms): 552 to 1,390 s each on 8 vCPUs (AMD EPYC, Intel Xeon).", "run in the DFT code that needed more memory, 2 runs: 558 to 1,377 s each on 8 vCPUs (AMD EPYC, Intel Xeon).", "r²SCAN+rVV10 single point (126 atoms): 366 s on 16 vCPUs (AMD EPYC).", "r²SCAN+rVV10 single point (126 atoms): 520 s on 8 vCPUs (AMD EPYC).", "rev-vdW-DF2 relaxation (126 atoms): 613 s on 8 vCPUs (AMD EPYC).", "rev-vdW-DF2 single point (126 atoms): 136 s on 8 vCPUs (AMD EPYC).", "vdW-DF2 relaxation (126 atoms): 756 s on 8 vCPUs (AMD EPYC).", "vdW-DF2 single point (126 atoms): 174 s on 8 vCPUs (AMD EPYC)."]}